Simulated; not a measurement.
{"formula": "C13H12AgN3O3", "space_group": "P-1", "property": "relaxed structure and formation energy", "method": {"name": "r²SCAN+rVV10", "program": "dft", "known_error": "On molecular and organic crystals with hydrogen in our tests, none with a Hubbard U, it put 14 formation energies 0.1 eV per atom below their measured enthalpies, and made volumes 5% too small, on average. Its competing phases and elements may have used one too. Put on one zero, their energies agreed within 0.13 meV per atom in nine of ten, but about one magnetic run in fifty ended in another state."}, "notes": ["The hull is built from a list of measured and predicted phases of these elements, in the same method. Most of those were relaxed by a learned potential and then loosely by DFT, which in a few left the potential's cell as it was.", "In our tests the cohesive energies of 22 transition metals missed by 0.4 eV per atom on average, and a compound carries its elements' errors in proportion.", "The formation energy leaves out zero-point energy, which matters with so much hydrogen, and in our tests those of compounds rich in N–H bonds lay 0.06 to 0.19 eV per atom below their measured enthalpies.", "An organic compound can lie far above the hull and still keep, since its bonds change only over high barriers.", "The groups are judged by their atoms' distances, and leave out bonds to metals.", "A label such as C1 counts that element's sites, in the structure's order.", "The formation energy is relative to fcc Ag, graphite, O₂ molecules, N₂ molecules and H₂ molecules.", "Our list of phases has no other structure of this formula, so none was compared.", "r²SCAN+rVV10 puts Cu's and Ag's filled d levels too high, so such a compound's gap is typically 0.6 to 1.1 eV too narrow, and can close."], "values": {"formation_energy_eV_per_atom": -0.192, "energy_above_hull_meV_per_atom": 218, "cohesive_energy_eV_per_atom": 5.02, "band_gap_eV": 2.0, "gap_is_direct": false, "least_direct_gap_eV": 2.04, "density_g_per_cm3": 2.0, "volume_Å3_per_atom": 9.5, "magnetic_order": "none", "covalent_groups_of_non_metals_per_formula_unit": {"C11H9N3O": 1, "C2H3O2": 1}, "dimensions_of_bonding": 1, "is_polar": false, "nearest_neighbours_Å": {"N–H": 1.03, "C–H": 1.08, "C–O": 1.23, "C–N": 1.34, "C–C": 1.38, "Ag–N": 2.23}, "neighbours": {"Ag": "2 N at 2.23 and 2.28 Å and 3 O (1 at 2.38, 1 at 2.44 and 1 at 2.80 Å)", "C1, C4, C7 and C8": "1 H at 1.08 Å, 1 N at 1.34 Å and 1 C at 1.39 to 1.40 Å (N–C–C 122 to 123°)", "C2, C9, C10 and C12": "1 H at 1.08 Å and 2 C at 1.38 to 1.40 Å (C–C–C 119°)", "C3": "3 C (1 at 1.39, 1 at 1.40 and 1 at 1.50 Å)", "C5": "1 O at 1.23 Å, 1 N at 1.36 Å and 1 C at 1.50 Å", "C6": "1 N at 1.40 Å and 2 C at 1.40 Å", "C11": "2 O at 1.25 and 1.27 Å (123° apart) and 1 C at 1.51 Å", "C13": "3 H at 1.09 Å and 1 C at 1.51 Å", "O1": "1 C at 1.27 Å and 1 Ag at 2.38 Å (C–O–Ag 103°)", "O2": "1 C at 1.23 Å", "O3": "1 C at 1.25 Å and 2 Ag at 2.44 and 2.80 Å", "N1 and N2": "2 C at 1.34 Å (118 to 119° apart) and 1 Ag at 2.23 to 2.28 Å", "N3": "1 H at 1.03 Å and 2 C at 1.36 and 1.40 Å (C–N–C 127°)", "H1, H2, H3, H5, H6, H7, H8, H9, H10, H11 and H12": "1 C at 1.08 to 1.09 Å", "H4": "1 N at 1.03 Å, facing 1 O at 1.73 Å (N–H···O 167°)"}, "shortest_distances_of_other_pairs_Å": {"Ag–C": 2.94}, "lowest_mixture_of_other_formulas": [{"formula": "C", "share_of_atoms": 0.383}, {"formula": "NH3·H2O", "space_group": "Pbca", "share_of_atoms": 0.328, "formation_energy_eV_per_atom": -0.675}, {"formula": "NH4CH2O2N", "space_group": "Ibam", "share_of_atoms": 0.258, "formation_energy_eV_per_atom": -0.731, "structure_is_from": "the Materials Project"}, {"formula": "Ag", "share_of_atoms": 0.031}], "energy_above_that_mixture_meV_per_atom": 218}, "structure": {"cell": {"a": 7.065, "b": 8.597, "c": 10.981, "alpha": 102.43, "beta": 93.87, "gamma": 109.19}, "sites": [["Ag", "2i", 0.1052, 0.1927, 0.4174], ["C", "2i", 0.0716, 0.3582, 0.6936], ["C", "2i", 0.1011, 0.4783, 0.8064], ["C", "2i", 0.2097, 0.649, 0.8142], ["C", "2i", 0.2283, 0.0684, 0.1454], ["C", "2i", 0.2323, 0.7766, 0.9362], ["C", "2i", 0.2609, 0.0747, 0.0217], ["C", "2i", 0.2567, 0.5619, 0.5998], ["C", "2i", 0.2606, 0.3517, 0.1989], ["C", "2i", 0.2894, 0.6906, 0.7081], ["C", "2i", 0.2945, 0.2295, 0.9892], ["C", "2i", 0.3027, 0.0646, 0.6157], ["C", "2i", 0.2953, 0.3698, 0.079], ["C", "2i", 0.5066, 0.2058, 0.6575], ["O", "2i", 0.2003, 0.0179, 0.7009], ["O", "2i", 0.227, 0.734, 0.0363], ["O", "2i", 0.2397, 1.0027, 0.5], ["N", "2i", 0.1481, 0.3985, 0.5911], ["N", "2i", 0.2271, 0.2047, 0.231], ["N", "2i", 0.2546, 0.936, 0.9259], ["H", "2i", 0.0165, 0.7751, 0.3179], ["H", "2i", 0.0343, 0.44, 0.886], ["H", "2i", 0.2007, 0.952, 0.1751], ["H", "2i", 0.2482, 0.9585, 0.8372], ["H", "2i", 0.2558, 0.4572, 0.2714], ["H", "2i", 0.3194, 0.591, 0.5165], ["H", "2i", 0.3159, 0.2354, 0.8932], ["H", "2i", 0.3179, 0.4909, 0.0567], ["H", "2i", 0.3785, 0.8196, 0.7079], ["H", "2i", 0.3869, 0.8173, 0.4051], ["H", "2i", 0.4325, 0.7794, 0.245], ["H", "2i", 0.4831, 0.3233, 0.6506]], "relaxed_in": "r²SCAN+rVV10", "before_relaxation": {"source": "a measured one from the Crystallography Open Database", "space_group": "P-1", "cell": {"a": 7.36, "b": 8.618, "c": 11.07, "alpha": 102.91, "beta": 95.08, "gamma": 108.49}, "sites": [["Ag", "2i", 0.1008, 0.1837, 0.4157], ["C", "2i", 0.0704, 0.3575, 0.6916], ["C", "2i", 0.0962, 0.4765, 0.8044], ["C", "2i", 0.2064, 0.6455, 0.8166], ["C", "2i", 0.2222, 0.0659, 0.1467], ["C", "2i", 0.2279, 0.774, 0.9389], ["C", "2i", 0.2574, 0.0738, 0.026], ["C", "2i", 0.258, 0.5579, 0.6062], ["C", "2i", 0.2619, 0.3505, 0.204], ["C", "2i", 0.2898, 0.6864, 0.7146], ["C", "2i", 0.2953, 0.2273, 0.9962], ["C", "2i", 0.2966, 0.0571, 0.6189], ["C", "2i", 0.2982, 0.3687, 0.0864], ["C", "2i", 0.4989, 0.1881, 0.657], ["O", "2i", 0.2046, 0.0178, 0.7051], ["O", "2i", 0.2222, 0.7319, 0.0377], ["O", "2i", 0.2274, 0.9957, 0.5044], ["N", "2i", 0.1497, 0.3962, 0.5925], ["N", "2i", 0.2243, 0.2033, 0.2344], ["N", "2i", 0.2493, 0.9327, 0.9292], ["H", "2i", 0.0069, 0.757, 0.3163], ["H", "2i", 0.0395, 0.4436, 0.8726], ["H", "2i", 0.1961, 0.9608, 0.1676], ["H", "2i", 0.2593, 0.9496, 0.8542], ["H", "2i", 0.2639, 0.4473, 0.2661], ["H", "2i", 0.3168, 0.5865, 0.5374], ["H", "2i", 0.3192, 0.2357, 0.9145], ["H", "2i", 0.3243, 0.4755, 0.0681], ["H", "2i", 0.3668, 0.8, 0.7193], ["H", "2i", 0.4142, 0.85, 0.3948], ["H", "2i", 0.4534, 0.7971, 0.2542], ["H", "2i", 0.4956, 0.2964, 0.6448]]}}, "measured": ["Measured at 120 K: a = 7.360 Å, b = 8.618 Å, c = 11.070 Å, α = 102.91°, β = 95.08° and γ = 108.49° (Tatikonda et al., Soft matter, 2019; COD 1550350). The relaxed volume is 4.9% smaller. In the measured cell, the relaxed fractional coordinates put every atom but H within 0.15 Å of its measured place, and every H within 0.34 Å. A measured place of H is often rough, above all where it was found with X-rays, which hardly see H and put it too near the atom that it is bonded to."], "notes_on_the_results": {"notes": ["DFT reaches this structure both by itself and after a learned potential has taken the relaxation's first steps. No distortion of lower symmetry was looked for, except any that an order of spins or orbitals brings, so the crystal may be unstable against one.", "Through its 3 O and 2 N, Ag shares an edge with 1 Ag. That count leaves out C.", "The strongest bonds, judged by their lengths, form chains, and the shortest contact between those is O–H at 1.73 Å. Between atoms other than H it is O–N at 2.75 Å.", "No moments survive from a start with parallel spins.", "The band gap is indirect, from the zone-boundary point k = (0, 0.5, −0.5) to a point near k = (0.33, 0.07, 0). The least direct gap lies at the zone-boundary point k = (0.5, −0.5, 0.5). Here k is in the reciprocal axes of the conventional cell."]}, "run_times": {"relaxation_and_ground_state": ["The learned potential PET-MAD, first guess at the structure, which DFT may not use (64 atoms): 27 s on 4 vCPUs (Intel Xeon).", "r²SCAN+rVV10 single point, 2 runs (64 atoms, 18 k-points, spin-polarised): 22 to 37 s each on 16 vCPUs (AMD EPYC).", "r²SCAN+rVV10 relaxation, 4 runs (64 atoms): from 16 s (24 k-points, 2 steps) to 78 s (18 k-points, 17 steps) on 16 vCPUs (AMD EPYC), summing to 3.5 min.", "r²SCAN+rVV10 single point with band energies, 2 runs (64 atoms, 24 k-points): 28 s (bands at 67 k-points) and 46 s (bands at 94 k-points) on 16 vCPUs (AMD EPYC).", "Together these used 93 vCPU-minutes."]}}